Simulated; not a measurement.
{"formula": "Li2AgNiCl6", "space_group": "P1", "property": "band gap", "method": {"name": "HSE06, without phonons or spin–orbit coupling", "program": "dft", "known_error": "In our tests on 44 magnetic insulators of 3d metals, HSE06 missed the measured gap, mostly an edge of absorption, by 0.7 eV on average, and was usually too wide."}, "notes": ["Whether the gap is direct is judged in the zone of the magnetic cell, which is twice as large as the crystal's primitive cell and folds its bands.", "HSE06 can hold up moments and open a false gap in a compound that is really a metal, as many with one d electron or a mixed valence are.", "The remaining notes are on the crystal's structure and ground state.", "r²SCAN+U can choose the wrong magnetic order, or give one to a crystal that really has none."], "caution": "The crystal's structure or ground state is in some doubt; see the notes after the results.", "structure": {"cell": {"a": 6.178, "b": 6.311, "c": 6.681, "alpha": 63.44, "beta": 89.29, "gamma": 62.49}, "sites": [["Li", "1a", 0, 0, 0], ["Li", "1a", 0.4873, 0.0395, 0.4727], ["Ag", "1a", 0.2863, 0.4277, 0.9096], ["Ni", "1a", 0.7955, 0.417, 0.4234], ["Cl", "1a", 0.0572, 0.2471, 0.1905], ["Cl", "1a", 0.1844, 0.2484, 0.6837], ["Cl", "1a", 0.4068, 0.5457, 0.1857], ["Cl", "1a", 0.5593, 0.5635, 0.6748], ["Cl", "1a", 0.7217, 0.8665, 0.2123], ["Cl", "1a", 0.8609, 0.972, 0.6645]], "relaxed_in": "r²SCAN+U (U = 2.4 eV on Ni)", "starting_structure": "a calculated one from the Alexandria database"}, "values": {"band_gap_eV": 1.31, "gap_type": "indirect", "least_direct_gap_eV": 1.4, "sizes_of_the_largest_moments_within_atomic_spheres_μB": {"Ni": 1.66, "Ag": 0.39}}, "ground_state": {"method": "r²SCAN+U", "program": "dft", "energy_above_hull_meV_per_atom": 45, "band_gap_eV": 0.48, "magnetic_order": "antiferromagnetic", "kind_of_order_is_decided_in_this_method": false}, "notes_on_the_results": {"notes": ["The remaining notes are on the crystal's structure and ground state.", "The crystal's relaxation began in space group R3 with 10 atoms in the primitive cell, and didn't keep that symmetry.", "Against the structure on which the magnetic orders were first compared, the lowest one's relaxation strains the crystal by up to 5.9% and shifts atoms by up to 0.15 Å."]}, "run_times": {"this_property": ["HSE06 single point with band energies (20 atoms, 18 k-points, bands at 6 k-points, spin-polarised): 1.8 min on 16 vCPUs (Intel Xeon)."]}}